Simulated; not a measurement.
{"formula": "YMgPd4", "space_group": "F-43m", "property": "relaxed structure and formation energy", "method": {"name": "r²SCAN", "program": "our DFT code", "known_error": "On alloys and other crystals with few anions or none in our tests, it missed measured formation enthalpies by 0.05 eV per atom and volumes by 1.5% on average. Its competing phases and elements may have used any of our builds. Put on one zero, their energies agreed within 0.13 meV per atom in nine of ten, but about one magnetic run in fifty ended in another state."}, "notes": ["A learned potential took the relaxation's first steps, and DFT finished it. No distortion of lower symmetry was looked for, except any that an order of spins or orbitals brings, so the crystal may be unstable against one.", "The hull is built from a list of measured and predicted phases of these elements, in the same method. Most of those were relaxed by a learned potential and then loosely by DFT, which in a few left the potential's cell as it was.", "In our tests the cohesive energies of 22 transition metals missed by 0.4 eV per atom on average, and a compound carries its elements' errors in proportion.", "The states at the Fermi level are averaged over about 0.1 eV.", "The formation energy is relative to hcp Y (ferromagnetic in r²SCAN, unlike the real metal; the moments lower that metal by about 40 meV per Y atom), hcp Mg and fcc Pd (ferromagnetic in r²SCAN, unlike the real metal; the moments lower that metal by about 10 meV per Pd atom).", "Our list of phases has no other structure of this formula, so none was compared."], "structure": {"cell": {"a": 7.522}, "sites": [["Y", "4a", 0, 0, 0], ["Mg", "4c", 0.25, 0.25, 0.25], ["Pd", "16e", 0.6244, 0.6244, 0.6244]], "relaxed_in": "r²SCAN", "before_relaxation": {"source": "a calculated one from the Alexandria database", "space_group": "F-43m", "cell": {"a": 7.583}, "sites": [["Y", "4a", 0, 0, 0], ["Mg", "4c", 0.25, 0.25, 0.25], ["Pd", "16e", 0.6245, 0.6245, 0.6245]]}}, "values": {"formation_energy_eV_per_atom": -0.698, "energy_above_hull_meV_per_atom": 129, "cohesive_energy_eV_per_atom": 4.4, "band_gap_eV": 0.0, "states_at_fermi_level_per_eV_per_atom": 0.41, "unenhanced_sommerfeld_coefficient_mJ_per_K2_per_mol_of_atoms": 0.96, "density_g_per_cm3": 8.41, "volume_Å3_per_atom": 17.74, "magnetic_order": "none", "dimensions_of_bonding": 3, "is_polar": false, "nearest_neighbours_Å": {"Pd–Pd": 2.65, "Mg–Pd": 3.12, "Y–Pd": 3.12}, "neighbours": {"Y": "12 Pd at 3.12 Å and 4 Mg at 3.26 Å", "Mg": "12 Pd at 3.12 Å and 4 Y at 3.26 Å", "Pd": "6 Pd (3 at 2.65 and 3 at 2.67 Å), 3 Mg at 3.12 Å and 3 Y at 3.12 Å [icosahedron]"}, "lowest_mixture_of_other_formulas": [{"formula": "YPd3", "space_group": "Pm-3m", "share_of_atoms": 0.667, "formation_energy_eV_per_atom": -0.883, "structure_is_from": "the Materials Project"}, {"formula": "MgPd", "space_group": "Pm-3m", "share_of_atoms": 0.333, "formation_energy_eV_per_atom": -0.717, "structure_is_from": "the Materials Project"}], "energy_above_that_mixture_meV_per_atom": 129}, "repeats": [{"of": "relaxation and ground state", "report": ["VASP relaxed YMgPd₄ again in r²SCAN, from our DFT code's structure but with its own starting spins, with VASP's own PAW files and energies of the elements. Our DFT code's values are in brackets.", "It has space group F-43m, with a = 7.522 Å (7.522 Å). The forces and stress were already within the tolerances, so nothing moved.", "Formation energy: −0.700 eV per atom (−0.698).", "Volume: 17.74 Å³ per atom (17.74).", "Gap: 0.00 eV (0.00)."], "run_times": {"this_calculation": ["The learned potential PET-OMat, finite-difference Hessian to precondition DFT's relaxation (6 atoms): 9 s on 4 vCPUs (Intel Xeon)."]}}], "notes_on_the_results": {"notes": ["The relaxed crystal is itself among the listed phases, one built by analogy with a form of YMgNi₄.", "No lower state came from starting with parallel spins."]}, "run_times": {"relaxation_and_ground_state": ["The learned potential PET-MAD, first guess at the structure, which DFT may not use (6 atoms): 13 s on 4 vCPUs (Intel Xeon).", "Our DFT code, r²SCAN single point, 5 runs (6 atoms): from 7 s (7×7×7 k-mesh, light settings) to 12 s (1,024 k-points) on 4 vCPUs (Intel Xeon), summing to 44 s.", "Our DFT code, r²SCAN relaxation (6 atoms, 7×7×7 k-mesh, 5 steps): 13 s on 4 vCPUs (Intel Xeon).", "Our DFT code, r²SCAN single point with band energies (6 atoms, 432 k-points, bands at 83 k-points): 17 s on 4 vCPUs (Intel Xeon).", "Together these used 5.8 vCPU-minutes."]}}